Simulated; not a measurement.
{"step": "cyclo[C(C(CH2)2)CH(O)CHC(CH)CHCH]* + O* → cyclo[C(C(CH2)2)CH(O)CHC(C)CHCH]* + OH*", "face": "Ru(0001)", "about": "Part of a network of reactions for the thermal atomic layer deposition of Ru on itself. The slab was cut from the crystal at rev-vdW-DF2's lattice (a = 2.711, c = 4.276 Å), and is 6.4 Å thick, with its lowest 50% of atoms held. In rev-vdW-DF2's tests of this slab with Cl, CO and an adatom, a finer k-mesh than the energies' moved an energy of adsorption by up to 0.01 eV (0.5%), a wider cell (where the site was the same) by 0.01 eV (0.6%), and more held layers by 0.07 eV (3.3%), where the percentages are of those energies' mean size.", "method": "Plane-wave PAW DFT in our DFT code. rev-vdW-DF2 made the structures and vibrations, from starts that learned potentials proposed, and r²SCAN+rVV10, optB88-vdW and RPBE are single points on those structures. optB88-vdW is close kin to rev-vdW-DF2, so their agreement shows little, and RPBE has no dispersion, so it binds large fragments too weakly. A star marks what is adsorbed. Each fragment is alone in its cell on a clean face, where a film that grows is crowded and rough. Energies are electronic, with no zero-point energy unless they say so. The slab is Ru100, with its lowest 50 atoms held, in a cell of 1.59 nm² by 22.5 Å, with a dipole correction. Its k-mesh is 2×2 shifted for structures and 3×3 shifted for energies, which are extrapolated from a Gaussian smearing of 0.2 eV. Each energy had a search for lower electronic states. rev-vdW-DF2's also tested for a magnet, and the other methods have spin only where it found one. Wavenumbers are with the slab held still, so by the reduced mass the stretch of a bond to one of its atoms is too low, by up to about half where that atom is much the lighter. Reactants and products are each at their lowest found, and apart, from runs that aren't among those timed here. Atoms count as bonded within 1.22 times the sum of their covalent radii plus 0.1 Å, and hollows of different stacking aren't told apart.", "search": "The learned potential PET-MAD began 18 scans and 40 guesses with the bonds half made, and refined the lowest, which it also tried at 24 other places. Another learned potential climbed from 32 copies of the lowest tops. DFT tried 1 of the lowest paths, and a lower one may exist. Moves between sites and conformers are taken to be faster than the step. One calculator jumped between all these structures, which is the likely cause of any warning on its trajectory's energy.", "known_errors": ["Against 15 barriers of small molecules on Ru, Rh, Ir and NiAl, derived from measurements (three are those of functionals that match molecular beams, one of them RPBE), the mean absolute error was 0.41 eV (46% of the mean size) in rev-vdW-DF2, 0.50 (55%) in r²SCAN+rVV10, 0.35 (39%) in optB88-vdW and 0.16 (18%) in RPBE. On average rev-vdW-DF2 put the 7 from the gas 0.56 eV (77%) too low, the 5 splittings on the surface 0.29 eV (31%) too low and the 3 recombinations 0.28 eV (22%) too high. In rev-vdW-DF2, 29 differences between them of over 0.2 eV (0.87 on average) were 58% off, and 86% had the right sign. So rev-vdW-DF2 missed our pass mark (0.2 eV and 25%, with differences under 50% off and 85% right in sign). RPBE met it. Trends between faces are barely tested. No measured case had a halogen, a precursor or a large ligand, or was on Mo or a silicide.", "A random 162 steps were searched again on PET-MAD alone, about three times as hard and from another seed. In rev-vdW-DF2 its top was over 0.1 eV lower (about 14% of a typical barrier) in 24, and that much higher in 11. Only 10 of the lower ones were converged saddles that lead to the products, and those were at most 0.5 eV lower.", "As a test of the program alone, VASP made r²SCAN+rVV10 single points on the same structures for 1099 steps of smaller fragments without spin. Its barriers differed from our DFT code's by a mean 0.004 eV (0.6% of their mean size), and by at most 0.03."], "outcome": "The top is a saddle that was converged on DFT's forces, with a negative curvature along its mode. DFT relaxations from its two sides gave the structures before and after it. Those could stop at 0.05 eV/Å, so either may be a shelf and no true minimum.", "top_above_the_reactants_eV": {"rev-vdW-DF2": 1.44, "r²SCAN+rVV10": 1.55, "optB88-vdW": 1.49, "RPBE": 1.44, "range": "0.11 eV, 7% of their mean size (0.11 eV without RPBE)"}, "reaction_energy_eV": {"rev-vdW-DF2": 0.47, "r²SCAN+rVV10": 0.5, "optB88-vdW": 0.48, "RPBE": 0.44, "range": "0.06 eV, 13% of their mean size (0.03 eV without RPBE)", "signs": "agree"}, "rates": {"about": "By transition-state theory, at kT/h over the highest in free energy of the top and the two sides, with no tunnelling, diffusion or count of equivalent paths. Where two fragments meet, a constant is per site, and is to be multiplied by both coverages. The adsorbate's atoms vibrate harmonically on a rigid slab, with imaginary modes and those under 50 cm⁻¹ raised to that, which understates the entropy of what is loosely bound.", "°C": [200, 300, 400], "forward": {"rev-vdW-DF2_zero_point_change_to_the_top_eV": -0.14, "rev-vdW-DF2_prefactor_over_the_top_at_300_°C_per_s": "1.2e+13", "log10_rate_constant_per_s": {"rev-vdW-DF2": [-0.9, 1.6, 3.4], "r²SCAN+rVV10": [-2.1, 0.6, 2.5], "optB88-vdW": [-1.4, 1.2, 3.0], "RPBE": [-0.8, 1.7, 3.4], "range": [1.3, 1.1, 0.9], "range_without_RPBE": [1.2, 1.0, 0.9]}}, "backward": {"rev-vdW-DF2_zero_point_change_to_the_top_eV": -0.14, "rev-vdW-DF2_prefactor_over_the_top_at_300_°C_per_s": "4.7e+12", "log10_rate_constant_per_s": {"rev-vdW-DF2": [3.8, 5.3, 6.4], "r²SCAN+rVV10": [3.0, 4.7, 5.9], "optB88-vdW": [3.4, 5.0, 6.2], "RPBE": [3.5, 5.1, 6.2], "range": [0.8, 0.6, 0.5], "range_without_RPBE": [0.8, 0.6, 0.5]}}}, "in_rev-vdW-DF2": {"apart": {"cyclo[C(C(CH2)2)CH(O)CHC(CH)CHCH]*": "C to 3 Ru; C to 1 Ru (×7); O to 1 Ru", "O*": "O to 3 Ru", "cyclo[C(C(CH2)2)CH(O)CHC(C)CHCH]*": "C to 3 Ru; C to 1 Ru (×7); O to 1 Ru", "OH*": "O to 3 Ru"}, "along_the_path": {"before": {"eV_against_the_top_on_the_structures_mesh": -1.26, "parting_C1–H2_Å": 1.11, "forming_H2–O21_Å": 2.34, "bonded": "C to 2 Ru; C to 1 Ru (×7); O to 1 Ru; O to 3 Ru"}, "top": {"eV_against_the_top_on_the_structures_mesh": 0.0, "parting_C1–H2_Å": 1.49, "forming_H2–O21_Å": 1.26, "bonded": "C to 3 Ru; H to 1 Ru; C to 1 Ru (×7); O to 1 Ru; O to 3 Ru"}, "after": {"eV_against_the_top_on_the_structures_mesh": -0.77, "parting_C1–H2_Å": 3.12, "forming_H2–O21_Å": 0.97, "bonded": "C to 3 Ru; C to 1 Ru (×7); O to 1 Ru; O to 3 Ru"}}, "at_the_top": {"bonds_to_the_slab_Å": {"C1–Ru(s)": [1.98, 2.18, 2.21], "H2–Ru(s)": [2.0], "C3–Ru(s)": [2.17], "C4–Ru(s)": [2.22], "C6–Ru(s)": [2.48], "C8–Ru(s)": [2.15], "C10–Ru(s)": [2.19], "C13–Ru(s)": [2.17], "O18–Ru(s)": [1.98], "C19–Ru(s)": [2.26], "O21–Ru(s)": [2.05, 2.14, 2.2]}, "own_bonds_Å": {"C1–C3": 1.46, "C3–C4": 1.49, "C4–C6": 1.45, "C6–C8": 1.45, "C8–C9": 1.48, "C9–C10": 1.45, "C9–C13": 1.46, "C8–C16": 1.54, "C16–O18": 1.42, "C3–C19": 1.41, "C16–C19": 1.5}, "bader_charge_e": -2.07, "bader_charges_e": {"C1": -0.57, "C3": -0.06, "C4": -0.11, "C6": -0.11, "C8": -0.12, "C9": -0.06, "C10": -0.17, "C13": -0.16, "C16": 0.55, "O18": -0.96, "C19": -0.11, "O21": -0.94}, "work_function_eV": {"clean": 5.29, "with_it": 4.68}, "d_band_centre_of_the_bonded_atoms_when_clean_eV": -1.46, "largest_move_of_a_slab_atom_Å": 0.15, "wavenumbers_cm-1": "1611i 110 139 175 263 275 288 306 314 335 347 365 395 410 432 443 451 469 491 507 539 582 607 617 623 654 691 711 730 765 822 838 859 882 905 921 947 975 989 1008 1046 1081 1158 1183 1215 1244 1253 1272 1294 1320 1347 1357 1402 1412 1432 2812 2985 2990 3017 3023 3046 3054 3085", "structure_Å": "C1 0.00 0.00 1.41; H2 -0.60 1.30 1.82; C3 0.92 -0.91 2.09; C4 0.65 -2.36 2.18; H5 -0.26 -2.69 2.69; C6 1.81 -3.23 2.18; H7 1.62 -4.28 2.46; C8 3.18 -2.76 2.15; C9 4.31 -3.71 2.16; C10 5.68 -3.22 2.20; H11 5.85 -2.21 2.58; H12 6.40 -3.96 2.56; C13 4.13 -5.15 2.18; H14 3.16 -5.53 2.54; H15 4.96 -5.70 2.63; C16 3.42 -1.30 2.59; H17 3.61 -1.29 3.69; O18 4.54 -0.68 1.98; C19 2.24 -0.43 2.25; H20 2.39 0.63 2.48; O21 -1.21 2.34 1.47; Ru(s) -1.22 -0.73 0.03; Ru(s) 1.66 -0.61 0.08; Ru(s) 0.30 1.71 0.09; Ru(s) 0.28 -2.99 0.08; Ru(s) 2.99 -2.99 0.02; Ru(s) 5.73 -3.04 0.02; Ru(s) 4.32 -5.38 0.04; Ru(s) 4.38 -0.64 0.00; Ru(s) -2.52 1.69 0.04; Ru(s) -1.07 4.01 0.04"}}, "notes": ["Whatever has over nine atoms other than H is in a wider cell than the rest. Each energy is taken against its own cell's clean slab."], "run_times": ["a search for a fragment's poses with the learned potential PET-MAD (120 atoms): 1,160 s on 16 vCPUs (AMD EPYC).", "a search for a step's saddles with the learned potential PET-MAD (121 atoms): 2,341 s on 16 vCPUs (AMD EPYC).", "rev-vdW-DF2 search for a saddle and its ends in our DFT code, with the learned potential PET-MAD choosing the steps (121 atoms): 1,026 s on 16 vCPUs (AMD EPYC).", "rev-vdW-DF2 relaxation of a slab in our DFT code (100 atoms): 82 s on 16 vCPUs (AMD EPYC).", "rev-vdW-DF2 single point on a slab in our DFT code, with a search for lower electronic states, 3 runs (100 to 121 atoms): 38 to 1,131 s each on 16 vCPUs (AMD EPYC).", "r²SCAN+rVV10 single point on a slab in our DFT code, with a search for lower electronic states, 2 runs (100 to 121 atoms): 295 to 580 s each on 16 vCPUs (AMD EPYC).", "optB88-vdW single point on a slab in our DFT code, with a search for lower electronic states, 2 runs (100 to 121 atoms): 97 to 166 s each on 16 vCPUs (AMD EPYC).", "RPBE single point on a slab in our DFT code, with a search for lower electronic states, 2 runs (100 to 121 atoms): 71 to 138 s each on 16 vCPUs (AMD EPYC).", "searches for saddles and their ends with a learned potential, and not DFT (121 atoms): 10 s on one shared H100.", "rev-vdW-DF2 force constants of an adsorbate by finite differences in our DFT code, 4 runs (121 atoms): 1,382 to 1,907 s each on 16 vCPUs (AMD EPYC, Intel Xeon)."]}